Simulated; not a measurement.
{"formula": "YbMoO4Cl", "space_group": "P-1", "property": "Bader charges", "method": {"name": "r²SCAN, with Bader's analysis of the density", "program": "our DFT code", "known_error": "In our tests on over 100 crystals, our DFT code's and VASP's mean charges of an element differed by 0.01 e in the median, and by about 0.3 e at most, in perchlorates, where our DFT code's match a calculation with all the electrons."}, "notes": ["Sites are numbered by element in the order of the structure's list, and are given only where an element's atoms differ by 0.05 e or more.", "A Bader charge is not an oxidation state: in a salt it's usually smaller, and in an alloy it also counts how the atoms share the space.", "Our own script averages the atoms' charges, and gives any maximum of the density on a bond between two like atoms of a non-metal or metalloid to those atoms.", "The values leave out spin–orbit coupling.", "The remaining notes are on the crystal's structure and ground state.", "r²SCAN binds trivalent Yb too weakly, by about 0.6 eV for each Yb atom beyond its usual error, and divalent YbCl₂ by 0.4, in our tests against measurement. It also puts Yb's filled 4f levels too high, which narrows the gap of a compound of divalent Yb or closes it.", "Beside the open 4f shell of trivalent Ce, Eu or Yb, the gap in r²SCAN usually opens at the 4f levels, and was 4 to 8 times too narrow in our tests on five oxides.", "r²SCAN can choose the wrong magnetic order, or give one to a crystal that really has none."], "caution": "The crystal's structure or ground state is in some doubt; see the notes after the results.", "values": {"mean_charges_e": {"Yb": 2.23, "Mo": 2.77, "O": -1.07, "Cl": -0.71}, "charges_of_unlike_sites_e": {"O1": -1.05, "O2": -1.03, "O3": -1.05, "O4": -1.15}, "mean_basin_volumes_Å3": {"Yb": 12.6, "Mo": 10.7, "O": 15.9, "Cl": 30.0}}, "structure": {"cell": {"a": 5.9, "b": 6.506, "c": 6.856, "alpha": 73.89, "beta": 77.69, "gamma": 70.92}, "sites": [["Yb", "2i", 0.2424, 0.2006, 0.3657], ["Mo", "2i", 0.3815, 0.356, 0.7643], ["O", "2i", 0.0944, 0.5201, 0.6989], ["O", "2i", 0.3608, 0.251, 0.0292], ["O", "2i", 0.4197, 0.4775, 0.3077], ["O", "2i", 0.475, 0.1312, 0.63], ["Cl", "2i", 0.0007, 0.9652, 0.2716]], "relaxed_in": "r²SCAN", "starting_structure": "a calculated one from the Materials Project"}, "ground_state": {"method": "r²SCAN", "program": "our DFT code", "energy_above_hull_meV_per_atom": 0, "magnetic_order": "ferromagnetic", "kind_of_order_is_decided_in_this_method": false}, "notes_on_the_results": {"notes": ["The remaining notes are on the crystal's structure and ground state.", "The crystal's relaxation began in space group C2/m with 14 atoms in the primitive cell, and didn't keep that symmetry.", "Learned potentials relaxed some other structures of this formula and put them higher, and DFT didn't calculate them, so one may still be lower.", "The magnetic order is undecided, since the lowest states are too close to rank with confidence."]}, "run_times": {"this_property": ["Our DFT code, r²SCAN single point with Bader charges (28 atoms, 108 k-points, spin-polarised): 5.6 min on 16 vCPUs (AMD EPYC)."]}}